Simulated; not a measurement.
{"fragment": "PO", "formula": "PO", "face": "PtSi(011)", "about": "Part of a survey of atoms and small clusters of C, B, Si and P, some with N or O, which a precursor or co-reactant might leave in the thermal atomic layer deposition of PtSi on itself. The slab was cut from the crystal at rev-vdW-DF2's lattice (a = 5.657, b = 3.626, c = 5.967 Å), and is 8.2 Å thick, with its lowest 50% of atoms held and Si outermost. In rev-vdW-DF2 it had the lowest surface energy of 37 endings of 9 low-index faces that aren't polar, each in its smallest cell, at chemical potentials midway between those of the film's equilibria with its two neighbouring solids. In rev-vdW-DF2's tests of this slab with Cl, CO and an adatom, a finer k-mesh than the energies' moved an energy of adsorption by up to 0.02 eV (1.4%), and more held layers by 0.11 eV (9.7%), where the percentages are of those energies' mean size.", "method": "Plane-wave PAW DFT. rev-vdW-DF2 made the structures and vibrations, from starts that learned potentials proposed, and r²SCAN+rVV10, optB88-vdW and RPBE are single points on those structures. optB88-vdW is close kin to rev-vdW-DF2, so their agreement shows little, and RPBE has no dispersion, so it binds large fragments too weakly. A star marks what is adsorbed. Each fragment is alone in its cell on a clean face, where a film that grows is crowded and rough. Energies are electronic, with no zero-point energy unless they say so. The slab is Pt48Si48, with its lowest 48 atoms held, in a cell of 1.58 nm² by 22.5 Å, with a dipole correction. Its k-mesh is 2×2 shifted for structures and 2×2 shifted for energies, which are extrapolated from a Gaussian smearing of 0.2 eV. Each energy had a search for lower electronic states. rev-vdW-DF2's also tested for a magnet, and the other methods have spin only where it found one. Free molecules and solids were relaxed in rev-vdW-DF2 too, in cells and meshes of their own, and each method has one cutoff for them and the slab. Atoms count as bonded within 1.22 times the sum of their covalent radii plus 0.1 Å, and hollows of different stacking aren't told apart. Wavenumbers are with the slab held still, so by the reduced mass the stretch of a bond to one of its atoms is too low, by up to about half where that atom is much the lighter.", "search": "The learned potential PET-MAD relaxed 40 starts, which were made by docking it at random sites. It then tried 16 changes to the lowest. Another learned potential relaxed 48 more starts. DFT relaxed 4 of the proposed structures.", "known_errors": ["Against 9 binding energies of H, O and small molecules on Ru, Rh and Ir, derived from measurements, the mean absolute error was 0.33 eV (29% of the mean size) in rev-vdW-DF2, 0.49 (43%) in r²SCAN+rVV10, 0.33 (29%) in optB88-vdW and 0.29 (25%) in RPBE. In rev-vdW-DF2, all of them were too strong. RPBE's error is mostly that of NH₃ and two alkanes, which it binds too weakly or not at all. In rev-vdW-DF2, 7 differences between them of over 0.2 eV (0.61 on average) were 25% off, and 100% had the right sign. So rev-vdW-DF2 missed our pass mark (0.2 eV and 25%, with differences under 50% off and 85% right in sign). Trends between faces are barely tested. No measured case had a halogen, a precursor or a large ligand, or was on Mo or a compound.", "No measured case had B, Si, P, a bare cluster or a C–C scission, and the error in an energy of formation grows with each atom.", "A random 75 early fragments were searched again, about three times as hard and from another seed. In rev-vdW-DF2 that found a state over 0.1 eV lower (3% of a mean formation energy) in 6 of them, by at most 0.8 eV. The larger ones among them had had about 50 to 65 starts on PET-MAD, where later ones have 112."], "formation_energy_eV": {"reaction": "H2O(g) + PH3(g) → PO* + 2.5 H2(g)", "rev-vdW-DF2": -1.26, "r²SCAN+rVV10": -1.34, "optB88-vdW": -1.29, "RPBE": -0.66, "range": "0.68 eV, 60% of their mean size (0.08 eV without RPBE)", "signs": "agree"}, "in_rev-vdW-DF2": {"bonded": "O to 1 Si; P to 1 Pt and 2 Si", "bonds_to_the_slab_Å": {"O1–Si(s)": [1.69], "P2–Si(s)": [2.35, 2.78], "P2–Pt(s)": [2.49]}, "own_bonds_Å": {"O1–P2": 1.7}, "bader_charge_e": -0.91, "bader_charges_e": {"O1": -1.5, "P2": 0.59}, "work_function_eV": {"clean": 5.07, "with_it": 5.14}, "d_band_centre_of_the_bonded_atoms_when_clean_eV": -3.52, "largest_move_of_a_slab_atom_Å": 0.14, "poses_and_their_eV_above_it_on_the_structures_mesh": [["O to 1 Si; P to 1 Pt and 2 Si", 0.0], ["O to 1 Si; P to 1 Pt and 2 Si", 0.06], ["O to 1 Si; P to 1 Pt and 2 Si", 0.1]], "structure_Å": "O1 0.00 0.00 1.48; P2 -0.42 -1.64 1.43; Si(s) 0.09 0.62 -0.09; Pt(s) -0.03 -1.73 -1.03; Si(s) -2.30 -1.79 0.04"}, "run_times": ["a search for a fragment's poses with the learned potential PET-MAD (98 atoms): 164 s on 16 vCPUs (AMD EPYC).", "relaxations with a learned potential, and not DFT (98 atoms): 5 s on one shared H100.", "rev-vdW-DF2 relaxation of a slab, 5 runs (96 to 98 atoms): 43 to 188 s each on 16 vCPUs (AMD EPYC, Intel Xeon).", "rev-vdW-DF2 single point on a slab, with a search for lower electronic states, 3 runs (96 to 98 atoms): 43 to 395 s each on 16 vCPUs (AMD EPYC).", "r²SCAN+rVV10 single point on a slab, with a search for lower electronic states, 2 runs (96 to 98 atoms): 204 to 296 s each on 16 vCPUs (AMD EPYC, Intel Xeon).", "optB88-vdW single point on a slab, with a search for lower electronic states, 2 runs (96 to 98 atoms): 54 to 58 s each on 16 vCPUs (AMD EPYC, Intel Xeon).", "RPBE single point on a slab, with a search for lower electronic states, 2 runs (96 to 98 atoms): 28 to 36 s each on 16 vCPUs (AMD EPYC).", "rev-vdW-DF2 force constants of an adsorbate by finite differences in the DFT code (98 atoms): 349 s on 16 vCPUs (AMD EPYC)."]}